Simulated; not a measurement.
{"formula": "La8RuAu5", "space_group": "I-4", "property": "plasma frequency and Fermi velocity", "method": {"name": "r²SCAN", "program": "The DFT code and BoltzTraP2 26.3.1", "known_error": "In our tests on 28 metals, its plasma frequencies missed the measured ones by 13% in the median and were mostly too high, most of all in the magnets Fe and FeSn, at 1.7 and 2.6 times the measured."}, "notes": ["BoltzTraP2 interpolated the bands from 1437 irreducible k-points. The sums over the Fermi surface are at 300 K, without spin–orbit coupling. The plasma frequency is Drude's, unscreened. All electrons are taken to have one mean free path λ, which isn't calculated. Correlations that make electrons heavier are left out."], "structure": {"cell": {"a": 9.19, "c": 9.57}, "sites": [["La", "8g", 0.0548, 0.1802, 0.3059], ["La", "8g", 0.0649, 0.2876, 0.9421], ["Ru", "2a", 0, 0, 0], ["Au", "2c", 0, 0.5, 0.25], ["Au", "8g", 0.1148, 0.2543, 0.6178]], "relaxed_in": "r²SCAN", "starting_structure": "a calculated one from the Alexandria database"}, "values": {"plasma_frequency_eV": 1.64, "rms_fermi_velocity_1e5_m_per_s": 1.61, "resistivity_times_mean_free_path_1e-16_ohm_m2": 31.8, "lowest_plasma_frequency_eV": 1.56, "highest_plasma_frequency_eV": 1.68, "resistivity_times_mean_free_path_along_best_axis_1e-16_ohm_m2": 30.8, "resistivity_times_mean_free_path_along_worst_axis_1e-16_ohm_m2": 34.0}, "ground_state": {"method": "r²SCAN", "program": "dft", "energy_above_hull_meV_per_atom": 56, "magnetic_order": "none"}, "notes_on_the_results": {"notes": ["The plasma frequency is 1.68 eV in the ab plane and 1.56 along c, with a root mean square of 1.64. On their own k-mesh, these sums have 1.15 states per eV and atom at the Fermi level.", "The resistivity times λ is 30.8 × 10⁻¹⁶ Ω m² in the ab plane and 34.0 along c, with a harmonic mean of 31.8."]}, "run_times": {"this_property": ["r²SCAN single point with band energies, 10 runs (14 atoms, 108 k-points): from 15 s (bands at 32 k-points) to 2.6 min (bands at 719 k-points) on 16 vCPUs, summing to 15 min.", "BoltzTraP2, band interpolation and Boltzmann transport, 5 runs (14 atoms, 10 bands): from 2 s (32 irreducible k-points) to 12 s (1,437 irreducible k-points) on 4 vCPUs (AMD EPYC), summing to 22 s.", "Together these used 4.2 vCPU-hours."]}}